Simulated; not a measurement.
{"material": "amorphous Ti₀.₆La₀.₄O₁.₈ on 4H-SiC", "family": "amorphous insulators on GaN and silicon carbide", "design": {"channel": "4H-SiC", "host": "Ti", "guest": "La", "share": 0.4, "nitrogen": 0}, "what": "one periodic stack of amorphous Ti₀.₆La₀.₄O₁.₈ and 4H-SiC(0001), with two interfaces", "formula": "La14Ti21C120H24O75Si120", "method": "Quenched from the melt with the learned potential PET-MAD, and partly relaxed in r²SCAN with the channel's inner planes held. The barriers use this stack's line-up, HSE06 edges for the channel, and dielectric-dependent PBE0 edges for the vibrating glass. The channel is two mirrored halves, whose backs are capped with hydrogen and face each other across a gap.", "check_against_measurements": {"summary": "Barriers for holes were compared with 18 photoemission values from three groups, mostly of simple oxides on GaN. A change of insulator within one group's values was 0.63 eV off, against 1.03 eV for predicting no change, but among the metal oxides alone it was hardly better than predicting no change. Barriers for electrons failed the same check (1.6 eV off, no better than no change), and oxynitrides, the interface's own dipole and the other properties are unchecked.", "properties": {"barrier for holes": {"bar": "missed, with an error in a change of 0.63 eV, where 0.5 was allowed and predicting no change gives 1.03", "least_change_taken_as_resolved": "0.65 eV"}}, "failed": {"barrier for electrons": "an error in a change of 1.63 eV, against a bar of 0.50 and 1.60 for predicting no change"}}, "known_limit": "Against 12 measured cases on GaN and SiC, ten of this method's conduction edges were within about 0.8 eV, as often high as low. MgO's was about 3 eV too low, and that of an oxide of Al and Ti 1.5 eV too high. So a change in the barrier for electrons between insulators was no better than predicting none.", "caveats": ["By our own rule, a cell is partly crystallised if its cations' strongest Bragg peak is over half a perfect crystal's. Glassy ones have 0.15 to 0.4 of it, and some lie between.", "The hybrid's gaps of these glasses can miss those of real films by about 2 eV either way. Silica's is 9.9 eV against a measured 8.9 (Afanas'ev and Stesmans, 2000), and MgO's barriers on GaN are 2.3 eV for holes and 0.1 for electrons, against a measured 1.2 and 2.8 (Supardan and colleagues, 2019)."], "quench_ps": 13.8, "partly_crystallised": false, "strongest_bragg_peak_of_the_cations": 0.23, "barriers_ev": {"electrons": -0.205, "holes": 2.097}, "r2scan_gap_at_one_k_point_ev": 1.783, "largest_force_left_ev_angstrom": 0.036, "structure_from_learned_potential": {"lattice_angstrom": [[9.228, 5.328, 0.0], [-9.228, 5.328, 0.0], [0.0, 0.0, 44.799]], "sites_fractional": [["Si", 0.0008, 0.5014, 0.6108], ["Si", 0.1665, 0.8394, 0.6124], ["Si", 0.0012, 0.0032, 0.6111], ["Si", 0.1692, 0.3375, 0.6113], ["Si", 0.3325, 0.672, 0.6126], ["Si", 0.3339, 0.1688, 0.6117], ["Si", 0.5045, 0.5033, 0.6113], ["Si", 0.6663, 0.8396, 0.6129], ["Si", 0.5026, 0.004, 0.6128], ["Si", 0.6659, 0.3338, 0.6112], ["Si", 0.8345, 0.6692, 0.6104], ["Si", 0.8375, 0.1714, 0.6131], ["C", 0.1658, 0.6709, 0.5981], ["C", 0.3355, 0.0028, 0.5982], ["C", 0.1687, 0.1702, 0.5977], ["C", 0.3366, 0.5048, 0.5984], ["C", 0.5001, 0.8371, 0.5982], ["C", 0.5002, 0.3347, 0.5973], ["C", 0.6684, 0.6727, 0.598], ["C", 0.8339, 0.0033, 0.5984], ["C", 0.6694, 0.1691, 0.5983], ["C", 0.8331, 0.5005, 0.5974], ["C", 0.0004, 0.8361, 0.5973], ["C", 0.0019, 0.3356, 0.5973], ["Si", 0.1666, 0.6676, 0.5558], ["Si", 0.3339, 0.0003, 0.5559], ["Si", 0.1672, 0.1674, 0.5555], ["Si", 0.3339, 0.5009, 0.5559], ["Si", 0.5, 0.8341, 0.5559], ["Si", 0.4997, 0.3332, 0.5554], ["Si", 0.6668, 0.6682, 0.5557], ["Si", 0.833, 0.0005, 0.556], ["Si", 0.6671, 0.1668, 0.5559], ["Si", 0.8332, 0.4997, 0.5553], ["Si", 0.0001, 0.8338, 0.5554], ["Si", 0.0, 0.3333, 0.5555], ["C", 0.1667, 0.5, 0.5416], ["C", 0.3333, 0.8333, 0.5416], ["C", 0.1667, 1.0, 0.5416], ["C", 0.3333, 0.3333, 0.5416], ["C", 0.5, 0.6667, 0.5416], ["C", 0.5, 0.1667, 0.5416], ["C", 0.6667, 0.5, 0.5416], ["C", 0.8333, 0.8333, 0.5416], ["C", 0.6667, 1.0, 0.5416], ["C", 0.8333, 0.3333, 0.5416], ["C", 0.0, 0.6667, 0.5416], ["C", 0.0, 0.1667, 0.5416], ["Si", 0.1667, 0.5, 0.4993], ["Si", 0.3333, 0.8333, 0.4993], ["Si", 0.1667, 1.0, 0.4993], ["Si", 0.3333, 0.3333, 0.4993], ["Si", 0.5, 0.6667, 0.4993], ["Si", 0.5, 0.1667, 0.4993], ["Si", 0.6667, 0.5, 0.4993], ["Si", 0.8333, 0.8333, 0.4993], ["Si", 0.6667, 1.0, 0.4993], ["Si", 0.8333, 0.3333, 0.4993], ["Si", 0.0, 0.6667, 0.4993], ["Si", 0.0, 0.1667, 0.4993], ["C", 0.1667, 0.6667, 0.4852], ["C", 0.3333, 0.0, 0.4852], ["C", 0.1667, 0.1667, 0.4852], ["C", 0.3333, 0.5, 0.4852], ["C", 0.5, 0.8333, 0.4852], ["C", 0.5, 0.3333, 0.4852], ["C", 0.6667, 0.6667, 0.4852], ["C", 0.8333, 0.0, 0.4852], ["C", 0.6667, 0.1667, 0.4852], ["C", 0.8333, 0.5, 0.4852], ["C", 0.0, 0.8333, 0.4852], ["C", 0.0, 0.3333, 0.4852], ["Si", 0.1667, 0.6667, 0.4431], ["Si", 0.3333, 0.0, 0.4431], ["Si", 0.1667, 0.1667, 0.4431], ["Si", 0.3333, 0.5, 0.4431], ["Si", 0.5, 0.8333, 0.4431], ["Si", 0.5, 0.3333, 0.4431], ["Si", 0.6667, 0.6667, 0.4431], ["Si", 0.8333, 0.0, 0.4431], ["Si", 0.6667, 0.1667, 0.4431], ["Si", 0.8333, 0.5, 0.4431], ["Si", 0.0, 0.8333, 0.4431], ["Si", 0.0, 0.3333, 0.4431], ["C", 1.0, 0.5, 0.4292], ["C", 0.1667, 0.8333, 0.4292], ["C", 0.0, 0.0, 0.4292], ["C", 0.1667, 0.3333, 0.4292], ["C", 0.3333, 0.6667, 0.4292], ["C", 0.3333, 0.1667, 0.4292], ["C", 0.5, 0.5, 0.4292], ["C", 0.6667, 0.8333, 0.4292], ["C", 0.5, 1.0, 0.4292], ["C", 0.6667, 0.3333, 0.4292], ["C", 0.8333, 0.6667, 0.4292], ["C", 0.8333, 0.1667, 0.4292], ["Si", 1.0, 0.5, 0.3869], ["Si", 0.1667, 0.8333, 0.3869], ["Si", 0.0, 0.0, 0.3869], ["Si", 0.1667, 0.3333, 0.3869], ["Si", 0.3333, 0.6667, 0.3869], ["Si", 0.3333, 0.1667, 0.3869], ["Si", 0.5, 0.5, 0.3869], ["Si", 0.6667, 0.8333, 0.3869], ["Si", 0.5, 1.0, 0.3869], ["Si", 0.6667, 0.3333, 0.3869], ["Si", 0.8333, 0.6667, 0.3869], ["Si", 0.8333, 0.1667, 0.3869], ["C", 0.1667, 0.6667, 0.3728], ["C", 0.3333, 0.0, 0.3728], ["C", 0.1667, 0.1667, 0.3728], ["C", 0.3333, 0.5, 0.3728], ["C", 0.5, 0.8333, 0.3728], ["C", 0.5, 0.3333, 0.3728], ["C", 0.6667, 0.6667, 0.3728], ["C", 0.8333, 0.0, 0.3728], ["C", 0.6667, 0.1667, 0.3728], ["C", 0.8333, 0.5, 0.3728], ["C", 0.0, 0.8333, 0.3728], ["C", 0.0, 0.3333, 0.3728], ["H", 0.1667, 0.6667, 0.3489], ["H", 0.3333, 0.0, 0.3489], ["H", 0.1667, 0.1667, 0.3489], ["H", 0.3333, 0.5, 0.3489], ["H", 0.5, 0.8333, 0.3489], ["H", 0.5, 0.3333, 0.3489], ["H", 0.6667, 0.6667, 0.3489], ["H", 0.8333, 0.0, 0.3489], ["H", 0.6667, 0.1667, 0.3489], ["H", 0.8333, 0.5, 0.3489], ["H", 0.0, 0.8333, 0.3489], ["H", 0.0, 0.3333, 0.3489], ["Si", 0.9989, 0.5024, 0.0008], ["Si", 0.1652, 0.8367, 0.9983], ["Si", 0.998, 0.9986, 0.9994], ["Si", 0.1655, 0.3324, 0.0004], ["Si", 0.3316, 0.6668, 0.0005], ["Si", 0.3328, 0.1711, 0.0014], ["Si", 0.5023, 0.5048, 0.0007], ["Si", 0.6687, 0.8379, 0.9999], ["Si", 0.4997, 0.9986, 0.9988], ["Si", 0.6697, 0.336, 0.0001], ["Si", 0.8315, 0.6676, 0.0001], ["Si", 0.8322, 0.1703, 0.9985], ["C", 0.1659, 0.6696, 0.0135], ["C", 0.3335, 0.0025, 0.013], ["C", 0.1646, 0.1668, 0.0142], ["C", 0.3326, 0.4998, 0.0141], ["C", 0.4988, 0.8331, 0.0138], ["C", 0.5026, 0.3371, 0.0137], ["C", 0.6664, 0.6697, 0.0142], ["C", 0.8344, 0.0052, 0.0134], ["C", 0.6658, 0.1671, 0.0133], ["C", 0.8332, 0.5014, 0.0144], ["C", 0.9993, 0.8338, 0.0139], ["C", 0.9998, 0.3348, 0.0135], ["Si", 0.1664, 0.6676, 0.056], ["Si", 0.3331, 0.0001, 0.0557], ["Si", 0.1659, 0.1663, 0.0564], ["Si", 0.3333, 0.5001, 0.0564], ["Si", 0.4998, 0.8333, 0.056], ["Si", 0.5008, 0.3341, 0.0563], ["Si", 0.6666, 0.6673, 0.0562], ["Si", 0.8336, 0.0012, 0.0558], ["Si", 0.6666, 0.1664, 0.0558], ["Si", 0.8334, 0.5003, 0.0564], ["Si", 0.0001, 0.8335, 0.0559], ["Si", 0.9997, 0.3331, 0.0561], ["C", 0.1667, 0.5, 0.0701], ["C", 0.3333, 0.8333, 0.0701], ["C", 0.1667, 1.0, 0.0701], ["C", 0.3333, 0.3333, 0.0701], ["C", 0.5, 0.6667, 0.0701], ["C", 0.5, 0.1667, 0.0701], ["C", 0.6667, 0.5, 0.0701], ["C", 0.8333, 0.8333, 0.0701], ["C", 0.6667, 1.0, 0.0701], ["C", 0.8333, 0.3333, 0.0701], ["C", 0.0, 0.6667, 0.0701], ["C", 0.0, 0.1667, 0.0701], ["Si", 0.1667, 0.5, 0.1124], ["Si", 0.3333, 0.8333, 0.1124], ["Si", 0.1667, 1.0, 0.1124], ["Si", 0.3333, 0.3333, 0.1124], ["Si", 0.5, 0.6667, 0.1124], ["Si", 0.5, 0.1667, 0.1124], ["Si", 0.6667, 0.5, 0.1124], ["Si", 0.8333, 0.8333, 0.1124], ["Si", 0.6667, 1.0, 0.1124], ["Si", 0.8333, 0.3333, 0.1124], ["Si", 0.0, 0.6667, 0.1124], ["Si", 0.0, 0.1667, 0.1124], ["C", 0.1667, 0.6667, 0.1265], ["C", 0.3333, 0.0, 0.1265], ["C", 0.1667, 0.1667, 0.1265], ["C", 0.3333, 0.5, 0.1265], ["C", 0.5, 0.8333, 0.1265], ["C", 0.5, 0.3333, 0.1265], ["C", 0.6667, 0.6667, 0.1265], ["C", 0.8333, 0.0, 0.1265], ["C", 0.6667, 0.1667, 0.1265], ["C", 0.8333, 0.5, 0.1265], ["C", 0.0, 0.8333, 0.1265], ["C", 0.0, 0.3333, 0.1265], ["Si", 0.1667, 0.6667, 0.1686], ["Si", 0.3333, 0.0, 0.1686], ["Si", 0.1667, 0.1667, 0.1686], ["Si", 0.3333, 0.5, 0.1686], ["Si", 0.5, 0.8333, 0.1686], ["Si", 0.5, 0.3333, 0.1686], ["Si", 0.6667, 0.6667, 0.1686], ["Si", 0.8333, 0.0, 0.1686], ["Si", 0.6667, 0.1667, 0.1686], ["Si", 0.8333, 0.5, 0.1686], ["Si", 0.0, 0.8333, 0.1686], ["Si", 0.0, 0.3333, 0.1686], ["C", 1.0, 0.5, 0.1825], ["C", 0.1667, 0.8333, 0.1825], ["C", 0.0, 0.0, 0.1825], ["C", 0.1667, 0.3333, 0.1825], ["C", 0.3333, 0.6667, 0.1825], ["C", 0.3333, 0.1667, 0.1825], ["C", 0.5, 0.5, 0.1825], ["C", 0.6667, 0.8333, 0.1825], ["C", 0.5, 1.0, 0.1825], ["C", 0.6667, 0.3333, 0.1825], ["C", 0.8333, 0.6667, 0.1825], ["C", 0.8333, 0.1667, 0.1825], ["Si", 1.0, 0.5, 0.2248], ["Si", 0.1667, 0.8333, 0.2248], ["Si", 0.0, 0.0, 0.2248], ["Si", 0.1667, 0.3333, 0.2248], ["Si", 0.3333, 0.6667, 0.2248], ["Si", 0.3333, 0.1667, 0.2248], ["Si", 0.5, 0.5, 0.2248], ["Si", 0.6667, 0.8333, 0.2248], ["Si", 0.5, 1.0, 0.2248], ["Si", 0.6667, 0.3333, 0.2248], ["Si", 0.8333, 0.6667, 0.2248], ["Si", 0.8333, 0.1667, 0.2248], ["C", 0.1667, 0.6667, 0.2389], ["C", 0.3333, 0.0, 0.2389], ["C", 0.1667, 0.1667, 0.2389], ["C", 0.3333, 0.5, 0.2389], ["C", 0.5, 0.8333, 0.2389], ["C", 0.5, 0.3333, 0.2389], ["C", 0.6667, 0.6667, 0.2389], ["C", 0.8333, 0.0, 0.2389], ["C", 0.6667, 0.1667, 0.2389], ["C", 0.8333, 0.5, 0.2389], ["C", 0.0, 0.8333, 0.2389], ["C", 0.0, 0.3333, 0.2389], ["H", 0.1667, 0.6667, 0.2628], ["H", 0.3333, 0.0, 0.2628], ["H", 0.1667, 0.1667, 0.2628], ["H", 0.3333, 0.5, 0.2628], ["H", 0.5, 0.8333, 0.2628], ["H", 0.5, 0.3333, 0.2628], ["H", 0.6667, 0.6667, 0.2628], ["H", 0.8333, 0.0, 0.2628], ["H", 0.6667, 0.1667, 0.2628], ["H", 0.8333, 0.5, 0.2628], ["H", 0.0, 0.8333, 0.2628], ["H", 0.0, 0.3333, 0.2628], ["Ti", 0.9572, 0.712, 0.8293], ["Ti", 0.0185, 0.5159, 0.8828], ["O", 0.3198, 0.0508, 0.6992], ["O", 0.3914, 0.3547, 0.8489], ["O", 0.4042, 0.2992, 0.9087], ["O", 0.7973, 0.9929, 0.7096], ["O", 0.5393, 0.8887, 0.8832], ["O", 0.3274, 0.6778, 0.6486], ["O", 0.9971, 0.9955, 0.9632], ["O", 0.4379, 0.129, 0.7545], ["O", 0.0998, 0.3042, 0.7498], ["La", 0.9627, 0.7638, 0.926], ["O", 0.6261, 0.2122, 0.8444], ["Ti", 0.8662, 0.4274, 0.7294], ["O", 0.9955, 0.3646, 0.9156], ["O", 0.2678, 0.7397, 0.7928], ["La", 0.539, 0.7422, 0.9252], ["O", 0.1579, 0.5002, 0.6941], ["O", 0.2545, 0.5637, 0.8617], ["O", 0.0039, 0.8765, 0.7042], ["O", 0.3338, 0.1937, 0.9645], ["O", 0.799, 0.8548, 0.9059], ["Ti", 0.3255, 0.459, 0.8764], ["O", 0.7904, 0.6327, 0.8526], ["O", 0.3323, 0.1617, 0.6487], ["O", 0.5683, 0.9839, 0.7603], ["O", 0.5439, 0.823, 0.8221], ["La", 0.4994, 0.7448, 0.776], ["O", 0.712, 0.4256, 0.7488], ["O", 0.6752, 0.8462, 0.964], ["La", 0.4014, 0.5695, 0.6834], ["O", 0.1659, 0.8447, 0.9618], ["O", 0.9478, 0.2191, 0.8099], ["O", 0.1262, 0.0031, 0.9082], ["O", 0.3021, 0.4806, 0.9181], ["O", 0.1668, 0.3453, 0.6481], ["O", 0.6661, 0.6297, 0.6982], ["O", 0.9044, 0.2872, 0.7067], ["O", 0.8354, 0.1904, 0.961], ["Ti", 0.922, 0.183, 0.7394], ["La", 0.3328, 0.802, 0.8473], ["O", 0.8273, 0.6512, 0.6467], ["O", 0.5377, 0.3472, 0.6974], ["Ti", 0.635, 0.9691, 0.6793], ["O", 0.161, 0.8524, 0.6487], ["La", 0.0788, 0.4454, 0.792], ["O", 0.1115, 0.91, 0.7687], ["O", 0.6579, 0.8564, 0.6496], ["O", 0.8539, 0.4943, 0.9049], ["O", 0.5936, 0.113, 0.7015], ["La", 0.6281, 0.2281, 0.7879], ["Ti", 0.3506, 0.3538, 0.9421], ["O", 0.7156, 0.7237, 0.7507], ["Ti", 0.3672, 0.3634, 0.8081], ["Ti", 0.027, 0.9784, 0.7997], ["O", 0.1339, 0.2695, 0.874], ["La", 0.128, 0.7031, 0.6877], ["O", 0.1685, 0.6468, 0.9126], ["O", 0.4386, 0.479, 0.7382], ["O", 0.002, 0.4924, 0.6478], ["O", 0.1435, 0.1728, 0.6978], ["Ti", 0.8595, 0.879, 0.7269], ["O", 0.1713, 0.3328, 0.9628], ["O", 0.651, 0.3329, 0.6481], ["La", 0.949, 0.0922, 0.9237], ["O", 0.527, 0.3815, 0.793], ["Ti", 0.4549, 0.9955, 0.732], ["O", 0.8438, 0.279, 0.7608], ["Ti", 0.1589, 0.5185, 0.939], ["O", 0.2741, 0.8203, 0.735], ["O", 0.0143, 0.0098, 0.6473], ["O", 0.9804, 0.6167, 0.799], ["O", 0.0645, 0.6849, 0.8618], ["O", 0.0317, 0.5789, 0.7443], ["La", 0.359, 0.0317, 0.9306], ["O", 0.8653, 0.8105, 0.807], ["O", 0.3285, 0.5043, 0.7976], ["O", 0.9964, 0.4953, 0.9635], ["O", 0.8238, 0.6598, 0.9643], ["O", 0.3982, 0.0246, 0.8767], ["Ti", 0.6981, 0.5111, 0.6717], ["O", 0.4966, 0.9908, 0.9627], ["Ti", 0.4874, 0.1789, 0.6773], ["Ti", 0.8138, 0.3333, 0.9362], ["O", 0.523, 0.5055, 0.6477], ["O", 0.8522, 0.5173, 0.6957], ["O", 0.7977, 0.0959, 0.8703], ["O", 0.5168, 0.0199, 0.6497], ["O", 0.9649, 0.3932, 0.8521], ["Ti", 0.0221, 0.3547, 0.6704], ["O", 0.1246, 0.903, 0.826], ["O", 0.9837, 0.0349, 0.8406], ["O", 0.5273, 0.5908, 0.8811], ["O", 0.9476, 0.019, 0.7569], ["O", 0.318, 0.6507, 0.9637], ["Ti", 0.965, 0.206, 0.849], ["O", 0.6892, 0.3416, 0.9631], ["O", 0.6605, 0.2072, 0.909], ["O", 0.8505, 0.1835, 0.6496], ["La", 0.6278, 0.4208, 0.875], ["Ti", 0.1435, 0.7591, 0.7678], ["Ti", 0.1412, 0.0327, 0.6769], ["O", 0.4981, 0.833, 0.7012], ["La", 0.725, 0.8313, 0.8545], ["O", 0.214, 0.1831, 0.7981], ["Ti", 0.6127, 0.0928, 0.8755], ["La", 0.2632, 0.1946, 0.7421], ["O", 0.4957, 0.5012, 0.9629], ["Ti", 0.6235, 0.5338, 0.735], ["La", 0.2165, 0.0965, 0.863]]}, "structure_after_r2scan": {"lattice_angstrom": [[9.228, 5.328, 0.0], [-9.228, 5.328, 0.0], [0.0, 0.0, 44.799]], "sites_fractional": [["Si", 0.9996, 0.4981, 0.6108], ["Si", 0.1655, 0.8362, 0.6124], ["Si", 0.0, 0.0002, 0.6112], ["Si", 0.1683, 0.3342, 0.6112], ["Si", 0.3316, 0.6695, 0.6126], ["Si", 0.3327, 0.1654, 0.6118], ["Si", 0.5034, 0.5, 0.6112], ["Si", 0.6654, 0.8364, 0.6126], ["Si", 0.5021, 0.0016, 0.6126], ["Si", 0.6642, 0.3303, 0.6109], ["Si", 0.8339, 0.666, 0.6105], ["Si", 0.8359, 0.168, 0.6128], ["C", 0.1648, 0.6681, 0.5982], ["C", 0.3346, 0.0001, 0.5982], ["C", 0.1677, 0.1674, 0.5977], ["C", 0.3357, 0.5022, 0.5985], ["C", 0.4992, 0.8346, 0.5982], ["C", 0.4988, 0.3318, 0.5973], ["C", 0.6678, 0.6698, 0.5981], ["C", 0.8332, 0.0006, 0.5984], ["C", 0.6685, 0.1666, 0.5981], ["C", 0.8323, 0.4977, 0.5975], ["C", 0.9993, 0.8334, 0.5974], ["C", 0.0012, 0.333, 0.5973], ["Si", 0.1664, 0.6672, 0.5558], ["Si", 0.3337, 0.9997, 0.5559], ["Si", 0.167, 0.1669, 0.5556], ["Si", 0.3339, 0.5005, 0.5559], ["Si", 0.4997, 0.8337, 0.5559], ["Si", 0.4993, 0.3326, 0.5554], ["Si", 0.6668, 0.6678, 0.5557], ["Si", 0.833, 0.0, 0.5559], ["Si", 0.6671, 0.1665, 0.5558], ["Si", 0.8331, 0.4992, 0.5554], ["Si", 0.9998, 0.8332, 0.5555], ["Si", 0.9999, 0.3329, 0.5554], ["C", 0.1667, 0.5, 0.5416], ["C", 0.3333, 0.8333, 0.5416], ["C", 0.1667, 1.0, 0.5416], ["C", 0.3333, 0.3333, 0.5416], ["C", 0.5, 0.6667, 0.5416], ["C", 0.5, 0.1667, 0.5416], ["C", 0.6667, 0.5, 0.5416], ["C", 0.8333, 0.8333, 0.5416], ["C", 0.6667, 1.0, 0.5416], ["C", 0.8333, 0.3333, 0.5416], ["C", 0.0, 0.6667, 0.5416], ["C", 0.0, 0.1667, 0.5416], ["Si", 0.1667, 0.5, 0.4993], ["Si", 0.3333, 0.8333, 0.4993], ["Si", 0.1667, 1.0, 0.4993], ["Si", 0.3333, 0.3333, 0.4993], ["Si", 0.5, 0.6667, 0.4993], ["Si", 0.5, 0.1667, 0.4993], ["Si", 0.6667, 0.5, 0.4993], ["Si", 0.8333, 0.8333, 0.4993], ["Si", 0.6667, 1.0, 0.4993], ["Si", 0.8333, 0.3333, 0.4993], ["Si", 0.0, 0.6667, 0.4993], ["Si", 0.0, 0.1667, 0.4993], ["C", 0.1667, 0.6667, 0.4852], ["C", 0.3333, 0.0, 0.4852], ["C", 0.1667, 0.1667, 0.4852], ["C", 0.3333, 0.5, 0.4852], ["C", 0.5, 0.8333, 0.4852], ["C", 0.5, 0.3333, 0.4852], ["C", 0.6667, 0.6667, 0.4852], ["C", 0.8333, 0.0, 0.4852], ["C", 0.6667, 0.1667, 0.4852], ["C", 0.8333, 0.5, 0.4852], ["C", 0.0, 0.8333, 0.4852], ["C", 0.0, 0.3333, 0.4852], ["Si", 0.1667, 0.6667, 0.4431], ["Si", 0.3333, 0.0, 0.4431], ["Si", 0.1667, 0.1667, 0.4431], ["Si", 0.3333, 0.5, 0.4431], ["Si", 0.5, 0.8333, 0.4431], ["Si", 0.5, 0.3333, 0.4431], ["Si", 0.6667, 0.6667, 0.4431], ["Si", 0.8333, 0.0, 0.4431], ["Si", 0.6667, 0.1667, 0.4431], ["Si", 0.8333, 0.5, 0.4431], ["Si", 0.0, 0.8333, 0.4431], ["Si", 0.0, 0.3333, 0.4431], ["C", 1.0, 0.5, 0.4292], ["C", 0.1667, 0.8333, 0.4292], ["C", 0.0, 0.0, 0.4292], ["C", 0.1667, 0.3333, 0.4292], ["C", 0.3333, 0.6667, 0.4292], ["C", 0.3333, 0.1667, 0.4292], ["C", 0.5, 0.5, 0.4292], ["C", 0.6667, 0.8333, 0.4292], ["C", 0.5, 1.0, 0.4292], ["C", 0.6667, 0.3333, 0.4292], ["C", 0.8333, 0.6667, 0.4292], ["C", 0.8333, 0.1667, 0.4292], ["Si", 1.0, 0.5, 0.3869], ["Si", 0.1667, 0.8333, 0.3869], ["Si", 0.0, 0.0, 0.3869], ["Si", 0.1667, 0.3333, 0.3869], ["Si", 0.3333, 0.6667, 0.3869], ["Si", 0.3333, 0.1667, 0.3869], ["Si", 0.5, 0.5, 0.3869], ["Si", 0.6667, 0.8333, 0.3869], ["Si", 0.5, 1.0, 0.3869], ["Si", 0.6667, 0.3333, 0.3869], ["Si", 0.8333, 0.6667, 0.3869], ["Si", 0.8333, 0.1667, 0.3869], ["C", 0.1667, 0.6667, 0.3728], ["C", 0.3333, 0.0, 0.3728], ["C", 0.1667, 0.1667, 0.3728], ["C", 0.3333, 0.5, 0.3728], ["C", 0.5, 0.8333, 0.3728], ["C", 0.5, 0.3333, 0.3728], ["C", 0.6667, 0.6667, 0.3728], ["C", 0.8333, 0.0, 0.3728], ["C", 0.6667, 0.1667, 0.3728], ["C", 0.8333, 0.5, 0.3728], ["C", 0.0, 0.8333, 0.3728], ["C", 0.0, 0.3333, 0.3728], ["H", 0.1667, 0.6667, 0.3489], ["H", 0.3333, 0.0, 0.3489], ["H", 0.1667, 0.1667, 0.3489], ["H", 0.3333, 0.5, 0.3489], ["H", 0.5, 0.8333, 0.3489], ["H", 0.5, 0.3333, 0.3489], ["H", 0.6667, 0.6667, 0.3489], ["H", 0.8333, 0.0, 0.3489], ["H", 0.6667, 0.1667, 0.3489], ["H", 0.8333, 0.5, 0.3489], ["H", 0.0, 0.8333, 0.3489], ["H", 0.0, 0.3333, 0.3489], ["Si", 0.9982, 0.4992, 0.0006], ["Si", 0.1643, 0.8331, 0.9986], ["Si", 0.9984, 0.9967, 0.9999], ["Si", 0.1656, 0.3298, 0.0008], ["Si", 0.3311, 0.6639, 0.0002], ["Si", 0.3321, 0.1673, 0.002], ["Si", 0.5014, 0.5013, 0.0008], ["Si", 0.6682, 0.836, 0.9995], ["Si", 0.499, 0.9968, 0.9991], ["Si", 0.6696, 0.3329, 1.0], ["Si", 0.8309, 0.6652, 0.9999], ["Si", 0.8317, 0.1665, 0.9988], ["C", 0.1655, 0.6665, 0.0134], ["C", 0.3325, 0.9995, 0.0134], ["C", 0.1647, 0.1646, 0.0147], ["C", 0.3327, 0.4979, 0.0142], ["C", 0.4983, 0.8307, 0.0136], ["C", 0.5026, 0.3344, 0.0137], ["C", 0.6658, 0.6675, 0.0139], ["C", 0.8338, 0.0021, 0.0136], ["C", 0.6658, 0.1649, 0.0135], ["C", 0.833, 0.4993, 0.0142], ["C", 0.9986, 0.8313, 0.0139], ["C", 0.9994, 0.3323, 0.0135], ["Si", 0.1662, 0.6669, 0.0559], ["Si", 0.3328, 0.9995, 0.0558], ["Si", 0.1658, 0.166, 0.0565], ["Si", 0.3334, 0.4998, 0.0563], ["Si", 0.4996, 0.8327, 0.0558], ["Si", 0.5011, 0.3337, 0.0562], ["Si", 0.6664, 0.667, 0.0561], ["Si", 0.8333, 0.0006, 0.0558], ["Si", 0.6666, 0.1661, 0.0558], ["Si", 0.8334, 0.4999, 0.0562], ["Si", 0.9998, 0.8329, 0.0559], ["Si", 0.9996, 0.3327, 0.056], ["C", 0.1667, 0.5, 0.0701], ["C", 0.3333, 0.8333, 0.0701], ["C", 0.1667, 1.0, 0.0701], ["C", 0.3333, 0.3333, 0.0701], ["C", 0.5, 0.6667, 0.0701], ["C", 0.5, 0.1667, 0.0701], ["C", 0.6667, 0.5, 0.0701], ["C", 0.8333, 0.8333, 0.0701], ["C", 0.6667, 1.0, 0.0701], ["C", 0.8333, 0.3333, 0.0701], ["C", 0.0, 0.6667, 0.0701], ["C", 0.0, 0.1667, 0.0701], ["Si", 0.1667, 0.5, 0.1124], ["Si", 0.3333, 0.8333, 0.1124], ["Si", 0.1667, 1.0, 0.1124], ["Si", 0.3333, 0.3333, 0.1124], ["Si", 0.5, 0.6667, 0.1124], ["Si", 0.5, 0.1667, 0.1124], ["Si", 0.6667, 0.5, 0.1124], ["Si", 0.8333, 0.8333, 0.1124], ["Si", 0.6667, 1.0, 0.1124], ["Si", 0.8333, 0.3333, 0.1124], ["Si", 0.0, 0.6667, 0.1124], ["Si", 0.0, 0.1667, 0.1124], ["C", 0.1667, 0.6667, 0.1265], ["C", 0.3333, 0.0, 0.1265], ["C", 0.1667, 0.1667, 0.1265], ["C", 0.3333, 0.5, 0.1265], ["C", 0.5, 0.8333, 0.1265], ["C", 0.5, 0.3333, 0.1265], ["C", 0.6667, 0.6667, 0.1265], ["C", 0.8333, 0.0, 0.1265], ["C", 0.6667, 0.1667, 0.1265], ["C", 0.8333, 0.5, 0.1265], ["C", 0.0, 0.8333, 0.1265], ["C", 0.0, 0.3333, 0.1265], ["Si", 0.1667, 0.6667, 0.1686], ["Si", 0.3333, 0.0, 0.1686], ["Si", 0.1667, 0.1667, 0.1686], ["Si", 0.3333, 0.5, 0.1686], ["Si", 0.5, 0.8333, 0.1686], ["Si", 0.5, 0.3333, 0.1686], ["Si", 0.6667, 0.6667, 0.1686], ["Si", 0.8333, 0.0, 0.1686], ["Si", 0.6667, 0.1667, 0.1686], ["Si", 0.8333, 0.5, 0.1686], ["Si", 0.0, 0.8333, 0.1686], ["Si", 0.0, 0.3333, 0.1686], ["C", 1.0, 0.5, 0.1825], ["C", 0.1667, 0.8333, 0.1825], ["C", 0.0, 0.0, 0.1825], ["C", 0.1667, 0.3333, 0.1825], ["C", 0.3333, 0.6667, 0.1825], ["C", 0.3333, 0.1667, 0.1825], ["C", 0.5, 0.5, 0.1825], ["C", 0.6667, 0.8333, 0.1825], ["C", 0.5, 1.0, 0.1825], ["C", 0.6667, 0.3333, 0.1825], ["C", 0.8333, 0.6667, 0.1825], ["C", 0.8333, 0.1667, 0.1825], ["Si", 1.0, 0.5, 0.2248], ["Si", 0.1667, 0.8333, 0.2248], ["Si", 0.0, 0.0, 0.2248], ["Si", 0.1667, 0.3333, 0.2248], ["Si", 0.3333, 0.6667, 0.2248], ["Si", 0.3333, 0.1667, 0.2248], ["Si", 0.5, 0.5, 0.2248], ["Si", 0.6667, 0.8333, 0.2248], ["Si", 0.5, 1.0, 0.2248], ["Si", 0.6667, 0.3333, 0.2248], ["Si", 0.8333, 0.6667, 0.2248], ["Si", 0.8333, 0.1667, 0.2248], ["C", 0.1667, 0.6667, 0.2389], ["C", 0.3333, 0.0, 0.2389], ["C", 0.1667, 0.1667, 0.2389], ["C", 0.3333, 0.5, 0.2389], ["C", 0.5, 0.8333, 0.2389], ["C", 0.5, 0.3333, 0.2389], ["C", 0.6667, 0.6667, 0.2389], ["C", 0.8333, 0.0, 0.2389], ["C", 0.6667, 0.1667, 0.2389], ["C", 0.8333, 0.5, 0.2389], ["C", 0.0, 0.8333, 0.2389], ["C", 0.0, 0.3333, 0.2389], ["H", 0.1667, 0.6667, 0.2628], ["H", 0.3333, 0.0, 0.2628], ["H", 0.1667, 0.1667, 0.2628], ["H", 0.3333, 0.5, 0.2628], ["H", 0.5, 0.8333, 0.2628], ["H", 0.5, 0.3333, 0.2628], ["H", 0.6667, 0.6667, 0.2628], ["H", 0.8333, 0.0, 0.2628], ["H", 0.6667, 0.1667, 0.2628], ["H", 0.8333, 0.5, 0.2628], ["H", 0.0, 0.8333, 0.2628], ["H", 0.0, 0.3333, 0.2628], ["Ti", 0.951, 0.6849, 0.8291], ["Ti", 0.0165, 0.4907, 0.8823], ["O", 0.3186, 0.0354, 0.6983], ["O", 0.3864, 0.3268, 0.8489], ["O", 0.397, 0.2824, 0.9091], ["O", 0.7956, 0.9782, 0.7083], ["O", 0.5336, 0.8628, 0.8831], ["O", 0.3249, 0.6729, 0.6486], ["O", 0.0004, 0.9956, 0.9638], ["O", 0.4269, 0.098, 0.7542], ["O", 0.0998, 0.2866, 0.7502], ["La", 0.964, 0.7399, 0.9256], ["O", 0.6176, 0.1821, 0.8437], ["Ti", 0.8565, 0.4041, 0.729], ["O", 0.9945, 0.3484, 0.916], ["O", 0.2607, 0.7089, 0.7919], ["La", 0.5409, 0.7212, 0.9255], ["O", 0.1538, 0.4909, 0.694], ["O", 0.2463, 0.5357, 0.8621], ["O", 0.0015, 0.8585, 0.703], ["O", 0.3329, 0.1859, 0.9651], ["O", 0.7914, 0.826, 0.9059], ["Ti", 0.3213, 0.4334, 0.8769], ["O", 0.7831, 0.6019, 0.852], ["O", 0.33, 0.1553, 0.6488], ["O", 0.5582, 0.9548, 0.7598], ["O", 0.5353, 0.7879, 0.8217], ["La", 0.4897, 0.7127, 0.7755], ["O", 0.704, 0.4028, 0.7488], ["O", 0.6748, 0.8459, 0.9635], ["La", 0.3999, 0.568, 0.6829], ["O", 0.1642, 0.8366, 0.962], ["O", 0.9425, 0.1896, 0.8101], ["O", 0.1189, 0.9784, 0.9079], ["O", 0.3006, 0.4681, 0.9179], ["O", 0.1656, 0.3389, 0.6482], ["O", 0.6614, 0.6188, 0.6976], ["O", 0.9042, 0.2722, 0.7064], ["O", 0.8341, 0.1815, 0.9613], ["Ti", 0.9242, 0.1655, 0.7387], ["La", 0.3287, 0.7739, 0.8475], ["O", 0.8268, 0.6451, 0.6471], ["O", 0.5307, 0.3332, 0.698], ["Ti", 0.6397, 0.9652, 0.6789], ["O", 0.1588, 0.8472, 0.6488], ["La", 0.0688, 0.4177, 0.7934], ["O", 0.0996, 0.8774, 0.7681], ["O", 0.6569, 0.8504, 0.6494], ["O", 0.8505, 0.4737, 0.9048], ["O", 0.5938, 0.1033, 0.7019], ["La", 0.6188, 0.198, 0.7869], ["Ti", 0.3468, 0.3426, 0.9427], ["O", 0.7177, 0.7055, 0.75], ["Ti", 0.356, 0.3322, 0.8084], ["Ti", 0.0268, 0.9492, 0.7984], ["O", 0.1291, 0.2448, 0.8742], ["La", 0.1104, 0.688, 0.687], ["O", 0.1651, 0.6304, 0.9119], ["O", 0.44, 0.4738, 0.7379], ["O", 0.9989, 0.4857, 0.6479], ["O", 0.142, 0.1558, 0.6988], ["Ti", 0.8569, 0.8619, 0.7255], ["O", 0.1731, 0.3296, 0.9634], ["O", 0.6477, 0.3258, 0.648], ["La", 0.9349, 0.0654, 0.9238], ["O", 0.5082, 0.3449, 0.7907], ["Ti", 0.4501, 0.9696, 0.7307], ["O", 0.8388, 0.2548, 0.7603], ["Ti", 0.1568, 0.5056, 0.9392], ["O", 0.2665, 0.7955, 0.7337], ["O", 0.0122, 0.0045, 0.6474], ["O", 0.9733, 0.587, 0.7994], ["O", 0.0599, 0.6604, 0.8614], ["O", 0.0222, 0.5546, 0.744], ["La", 0.3549, 0.022, 0.9309], ["O", 0.8617, 0.7861, 0.8073], ["O", 0.3188, 0.4735, 0.7977], ["O", 0.995, 0.4888, 0.9631], ["O", 0.8219, 0.6558, 0.9641], ["O", 0.3926, 0.9996, 0.8771], ["Ti", 0.6919, 0.502, 0.6705], ["O", 0.4952, 0.991, 0.9631], ["Ti", 0.4851, 0.1662, 0.677], ["Ti", 0.81, 0.3193, 0.9363], ["O", 0.5214, 0.4994, 0.6477], ["O", 0.8402, 0.4994, 0.6961], ["O", 0.791, 0.0705, 0.8712], ["O", 0.5173, 0.0173, 0.6497], ["O", 0.9622, 0.3669, 0.8519], ["Ti", 0.0201, 0.3461, 0.6699], ["O", 0.1209, 0.8768, 0.8254], ["O", 0.9754, 0.0059, 0.842], ["O", 0.5224, 0.5646, 0.8806], ["O", 0.9432, 0.9982, 0.7556], ["O", 0.3161, 0.6437, 0.9634], ["Ti", 0.9585, 0.175, 0.8493], ["O", 0.688, 0.334, 0.9629], ["O", 0.6565, 0.1894, 0.9086], ["O", 0.8471, 0.1767, 0.6496], ["La", 0.6213, 0.3934, 0.875], ["Ti", 0.1391, 0.7305, 0.7665], ["Ti", 0.1399, 0.0195, 0.676], ["O", 0.4993, 0.8273, 0.7006], ["La", 0.7194, 0.8035, 0.8543], ["O", 0.2044, 0.1524, 0.7983], ["Ti", 0.6057, 0.068, 0.8757], ["La", 0.2788, 0.1939, 0.7406], ["O", 0.4932, 0.4939, 0.9629], ["Ti", 0.6231, 0.518, 0.7337], ["La", 0.208, 0.069, 0.8627]]}, "definitions": "The barrier for holes is the channel's valence edge less the insulator's, and that for electrons is the insulator's conduction edge less the channel's. By our own rule, the glass's valence edge passes over one filled level for every 20 anions, which in oxides usually puts it 0.2 to 0.7 eV under the highest, and with nitrogen can put it further. Its conduction edge passes over up to as many empty levels that are spread over fewer than ten atoms.", "run_times": ["r²SCAN and HSE06 on the channel's crystal (8 atoms): 8 s on 16 vCPUs (Intel Xeon).", "melt, quench and vibrations of the glass with PET-MAD, 6 runs (98 atoms): 758 to 932 s each on 4 vCPUs (Intel Xeon).", "r²SCAN relaxation of the glass in the DFT code, 6 runs (98 atoms): 260 to 879 s each on 16 vCPUs (AMD EPYC, Intel Xeon).", "levels of the glass in the DFT code, once with HSE06 and twice with dielectric-dependent PBE0, 6 runs (98 atoms): 252 to 942 s each on 16 vCPUs (AMD EPYC, Intel Xeon).", "melt and quench of the insulator on the channel with PET-MAD, 10 runs (278 atoms): 784 to 2,990 s each on 16 vCPUs (AMD EPYC, Intel Xeon).", "r²SCAN relaxation of the stack in the DFT code, 10 runs (374 atoms): 285 to 459 s each on 16 vCPUs (Intel Xeon)."]}